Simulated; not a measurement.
{"formula": "Cs2KYbBr6", "space_group": "Fm-3m", "property": "effective masses", "method": {"name": "r²SCAN+rVV10 without spin–orbit coupling or phonons, as the bare bands' conductivity masses, averaged over each edge's carriers at 300 K", "program": "The DFT code and BoltzTraP2 26.3.1"}, "notes": ["The distance to the next band is the least at one k-point, among the states within 0.1 eV of the edge.", "The masses are averaged over magnetic domains.", "Spin–orbit coupling on its heavy atoms can change the masses markedly.", "The moments are held in their order, which a real crystal may have lost at 300 K. Another order, even of nearly the same energy, can halve or double a heavy mass.", "Values are capped at 50 mₑ. A heavier mass is only rough, and the interpolation's noise can make it far too light.", "The remaining notes are on the crystal's structure and ground state.", "r²SCAN binds trivalent Yb too weakly, by about 0.6 eV for each Yb atom beyond its usual error, and divalent YbCl₂ by 0.4, in our tests against measurement. It also puts Yb's filled 4f levels too high, which narrows the gap of a compound of divalent Yb or closes it.", "Beside the open 4f shell of trivalent Ce, Eu or Yb, the gap in r²SCAN+rVV10 usually opens at the 4f levels, and was 4 to 8 times too narrow in our tests on five oxides.", "r²SCAN+rVV10 can choose the wrong magnetic order, or give one to a crystal that really has none."], "caution": "Some of these results are doubtful; see the notes after them.", "structure": {"cell": {"a": 11.562}, "sites": [["Cs", "8c", 0.25, 0.25, 0.25], ["K", "4a", 0, 0, 0], ["Yb", "4b", 0.5, 0.5, 0.5], ["Br", "24e", 0.2639, 0, 0]], "relaxed_in": "r²SCAN+rVV10", "starting_structure": "a guess, made by putting other elements into another crystal's structure, and relaxing or resizing it with learned potentials"}, "values": {"electron_mass_mₑ": "over 50", "electron_density_of_states_mass_mₑ": 13, "effective_density_of_conduction_states_at_300_K_per_cm3": 1.2e+21, "distance_to_the_next_conduction_band_of_its_spin_eV": 4.58, "hole_mass_mₑ": 2.6, "hole_density_of_states_mass_mₑ": 6.8, "effective_density_of_valence_states_at_300_K_per_cm3": 4.4e+20, "distance_to_the_next_valence_band_of_its_spin_eV": 0.0}, "ground_state": {"method": "r²SCAN+rVV10", "program": "dft", "energy_above_hull_meV_per_atom": 21, "magnetic_order": "antiferromagnetic", "kind_of_order_is_decided_in_this_method": false}, "notes_on_the_results": {"notes": ["Electrons: 190 mₑ in all directions. Their density-of-states mass, with all bands and valleys, is 13.2 mₑ. At the edge's own wavevector, the next band of its spin lies 4.93 eV higher. Among the states within 0.1 eV of the edge, that vertical distance falls to about 4.58 eV.", "HSE06 puts a band edge in another valley, so the masses may differ from these.", "The gap of these bands, 0.43 eV, is well under HSE06's, 2.83, so their edges may be other states than the real ones, or have other shapes.", "The magnetic cell is twice as large as the crystal's primitive cell. That folds the bands, so the next band can be the same one, brought from another wavevector.", "The remaining notes are on the crystal's structure and ground state.", "The magnetic order is undecided, since the lowest states are too close to rank with confidence. The spins lie 8.1 Å or more apart and hardly couple, so they would be paramagnetic at all but the lowest temperatures.", "A distortion to a lower symmetry strains the crystal by up to 0.9% and shifts atoms by up to 0.01 Å, which is averaged out in the structure that is given."], "on_the_method": {"known_error": "We have no test on magnets or on bands as narrow as its electrons', whose masses depend strongly on the functional, and whose real carriers often hop as small polarons."}}, "run_times": {"this_property": ["r²SCAN+rVV10 single point with band energies, 6 runs (20 atoms, 64 k-points, spin-polarised): from 12 s (bands at 14 k-points) to 3.8 min (bands at 320 k-points) on 16 vCPUs, summing to 9.2 min.", "BoltzTraP2, band interpolation and Boltzmann transport (20 atoms, 28 bands, 372 irreducible k-points): 13 s on 4 vCPUs (Intel Xeon).", "Together these used 2.5 vCPU-hours."]}}